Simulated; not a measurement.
{"formula": "Cs3Ag2CdCl9", "space_group": "P-3m1", "property": "Bader charges", "method": {"name": "r²SCAN+rVV10, with Bader's analysis of the density", "program": "our DFT code", "known_error": "In our tests on over 100 crystals, our DFT code's and VASP's mean charges of an element differed by 0.01 e in the median, and by about 0.3 e at most, in perchlorates, where our DFT code's match a calculation with all the electrons."}, "notes": ["Sites are numbered by element in the order of the structure's list, and are given only where an element's atoms differ by 0.05 e or more.", "A Bader charge is not an oxidation state: in a salt it's usually smaller, and in an alloy it also counts how the atoms share the space.", "Our own script averages the atoms' charges, and gives any maximum of the density on a bond between two like atoms of a non-metal or metalloid to those atoms.", "Electrons between the atoms, as in an electride, count as an atom's unless the density has a maximum there."], "caution": "The crystal's structure or ground state is in some doubt; see the notes after the results.", "structure": {"cell": {"a": 7.271, "c": 8.913}, "sites": [["Cs", "1a", 0, 0, 0], ["Cs", "2d", "1/3", "2/3", 0.3349], ["Ag", "2d", "1/3", "2/3", 0.8392], ["Cd", "1b", 0, 0, 0.5], ["Cl", "3e", 0.5, 0, 0], ["Cl", "6i", 0.1675, 0.8325, 0.6692]], "relaxed_in": "r²SCAN+rVV10", "starting_structure": "a calculated one from the Alexandria database"}, "values": {"mean_charges_e": {"Cs": 0.87, "Ag": 0.84, "Cd": 1.21, "Cl": -0.61}, "charges_of_unlike_sites_e": {"Cl1": -0.55, "Cl2": -0.64}, "mean_basin_volumes_Å3": {"Cs": 35.4, "Ag": 15.8, "Cd": 15.2, "Cl": 28.3}}, "ground_state": {"method": "r²SCAN+rVV10", "program": "our DFT code", "energy_above_hull_meV_per_atom": 19, "magnetic_order": "none"}, "notes_on_the_results": {"notes": ["The remaining notes are on the crystal's structure and ground state.", "The ground state's Fermi level lies about 0.5 eV below a gap of about 2.4 eV, with 2 holes between them for every 15 atoms.", "By the formula's charges, there are holes on its Ag or its anions, which r²SCAN+rVV10 may spread too far. So the real crystal may have moments or a gap, as most other salts with such holes do in our calculations."]}, "run_times": {"this_property": ["Our DFT code, r²SCAN+rVV10 single point with Bader charges (15 atoms, 288 k-points): 39 s on 16 vCPUs (Intel Xeon)."]}}